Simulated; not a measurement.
{"formula": "BaNiPuS3", "space_group": "Cmcm", "property": "Bader charges", "method": {"name": "r²SCAN, with Bader's analysis of the density", "program": "our DFT code", "known_error": "In our tests on over 100 crystals, our DFT code's and VASP's mean charges of an element differed by 0.01 e in the median, and by about 0.3 e at most, in perchlorates, where our DFT code's match a calculation with all the electrons."}, "notes": ["A Bader charge is not an oxidation state: in a salt it's usually smaller, and in an alloy it also counts how the atoms share the space.", "Our own script averages the atoms' charges, and gives any maximum of the density on a bond between two like atoms of a non-metal or metalloid to those atoms.", "Electrons between the atoms, as in an electride, count as an atom's unless the density has a maximum there.", "The values leave out spin–orbit coupling.", "The remaining notes are on the crystal's structure and ground state.", "A partly filled 5f shell has several states in r²SCAN, and a calculation can end in one that is up to 0.1 eV per atom above the lowest, with another gap and another ranking of the magnetic orders. In our tests, r²SCAN's volumes for metals with moments on plutonium ran from 6% too small to 10% too large.", "The ground state's moments on plutonium are the spins alone, without the orbital moments that spin–orbit coupling brings. The real moments on plutonium, and their order, may be quite different, and in many such metals they vanish.", "DFT can miss strong correlation in the 5f bands of plutonium, so the real states at the Fermi level may be quite different.", "Without a U, r²SCAN can turn an insulating sulfide or selenide with moments into a metal, as r²SCAN did GaV₄S₈ in our tests, though most such metals had no gap in HSE06 either.", "r²SCAN can give a metal moments that are too large, or that the real one lacks, and can choose the wrong order."], "caution": "The crystal's structure or ground state is in some doubt; see the notes after the results.", "values": {"mean_charges_e": {"Ba": 1.47, "Ni": 0.33, "Pu": 1.78, "S": -1.19}, "mean_basin_volumes_Å3": {"Ba": 25.9, "Ni": 13.3, "Pu": 19.0, "S": 26.4}}, "structure": {"cell": {"a": 3.969, "b": 13.57, "c": 10.195}, "sites": [["Ba", "4c", 0, 0.2596, 0.25], ["Ni", "4c", 0, 0.5299, 0.25], ["Pu", "4a", 0, 0, 0], ["S", "4c", 0, 0.9386, 0.25], ["S", "8f", 0, 0.3682, 0.571]], "relaxed_in": "r²SCAN", "starting_structure": "a calculated one from the Open Quantum Materials Database"}, "ground_state": {"method": "r²SCAN", "program": "our DFT code", "energy_above_hull_meV_per_atom": 0, "magnetic_order": "ferrimagnetic", "kind_of_order_is_decided_in_this_method": false}, "notes_on_the_results": {"notes": ["The remaining notes are on the crystal's structure and ground state.", "The magnetic order is undecided, since the lowest states are too close to rank with confidence."]}, "run_times": {"this_property": ["Our DFT code, r²SCAN single point with Bader charges (12 atoms, 320 k-points, spin-polarised): 86 s on 16 vCPUs (Intel Xeon)."]}}